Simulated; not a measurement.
{"formula": "BaCo2P2", "space_group": "P3_221", "property": "electric field gradients and quadrupole couplings", "method": {"name": "r²SCAN", "program": "dft", "known_error": "In our tests on 74 crystals, 83 quadrupole couplings of various elements lay typically 10% from the measured ones, and within 25% four times in five, though small ones can be far off."}, "notes": ["The gradients are for atoms at rest. Vzz is the tensor's principal value of largest size. A coupling is the size of eQVzz/h, for the isotope's tabulated quadrupole moment Q (Stone, IAEA, INDC(NDS)-0833, 2021). A site's number counts its element's sites in the structure's order.", "The remaining notes are on the crystal's structure and ground state.", "r²SCAN puts the magnetic metals Cr, Fe and Co too low in energy beside many of their compounds, so one that has been made can seem unstable, most of all where that element is among its competing phases."], "caution": "The crystal's structure or ground state is in some doubt; see the notes after the results.", "values": {"sites": {"Ba": {"Vzz_1e21_V_per_m2": 9.03, "asymmetry": 0.51, "isotope": "137Ba", "quadrupole_coupling_size_MHz": 51.5, "highest_NQR_line_MHz": 26.9}, "Co1": {"Vzz_1e21_V_per_m2": 5.1, "asymmetry": 0.37, "Vzz_axis": "at 31° to its shortest bond (to P)", "isotope": "59Co", "quadrupole_coupling_size_MHz": 51.7, "highest_NQR_line_MHz": 10.9}, "Co2": {"Vzz_1e21_V_per_m2": -3.93, "asymmetry": 0.28, "Vzz_axis": "at 51° to its shortest bond (to P)", "isotope": "59Co", "quadrupole_coupling_size_MHz": 39.9, "highest_NQR_line_MHz": 8.49}, "P": {"Vzz_1e21_V_per_m2": 1.77, "asymmetry": 0.77}}}, "structure": {"cell": {"a": 6.596, "c": 6.944}, "sites": [["Ba", "3a", 0.4055, 0, "2/3"], ["Co", "3a", 0.8822, 0, "2/3"], ["Co", "3b", 0.4871, 0, "1/6"], ["P", "6c", 0.1317, 0.7943, 0.0429]], "relaxed_in": "r²SCAN", "starting_structure": "a guess, made by putting other elements into a known structure and scaling its cell"}, "ground_state": {"method": "r²SCAN", "program": "dft", "energy_above_hull_meV_per_atom": 236, "magnetic_order": "none"}, "notes_on_the_results": {"notes": ["By Löwdin's projections, Co1's d orbitals hold 7.94 electrons, and dxy + dx²−y² − (dxz + dyz)/2 − dz² is +0.27, with z along the axis of Vzz; Co2's d orbitals hold 7.95 electrons, and dxy + dx²−y² − (dxz + dyz)/2 − dz² is −0.18, with z along the axis of Vzz. These counts move charge from anions to cations, so they compare only between sites with like neighbours, and to about 0.03 electron. A positive imbalance makes Vzz more positive, but uneven p orbitals, which aren't counted, often outweigh it.", "The remaining notes are on the crystal's structure and ground state.", "The crystal lies 236 meV per atom above another structure of this formula, one built by analogy with a form of BaNi₂P₂, in space group I4/mmm.", "In r²SCAN, a gap as narrow as this crystal's is often half the real one, or less."]}, "run_times": {"this_property": ["r²SCAN single point with electric field gradients (15 atoms, 180 k-points): 41 s on 4 vCPUs (Intel Xeon).", "r²SCAN single point (15 atoms, 180 k-points): 56 s on 4 vCPUs (Intel Xeon).", "Together these used 6.5 vCPU-minutes."]}}